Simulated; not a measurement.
{"formula": "Mg5Sn3", "space_group": "Cmmm", "property": "Bader charges", "method": {"name": "r²SCAN, with Bader's analysis of the density", "program": "our DFT code", "known_error": "In our tests on over 100 crystals, our DFT code's and VASP's mean charges of an element differed by 0.01 e in the median, and by about 0.3 e at most, in perchlorates, where our DFT code's match a calculation with all the electrons."}, "notes": ["A Bader charge is not an oxidation state: in a salt it's usually smaller, and in an alloy it also counts how the atoms share the space.", "Our own script averages the atoms' charges, and gives any maximum of the density on a bond between two like atoms of a non-metal or metalloid to those atoms.", "Electrons between the atoms, as in an electride, count as an atom's unless the density has a maximum there.", "The values leave out spin–orbit coupling.", "The remaining notes are on the crystal's structure and ground state.", "r²SCAN puts grey tin, the reference for Sn, about 0.1 eV per atom too far below white tin, the metal (against the real difference in Mehl et al., arXiv:2010.07168). So a metal's formation energy can be about 0.1 eV too high for each Sn atom, as our fit to measured intermetallics also finds, with a wide scatter. That changes its energy above the hull only where elemental Sn is a competing phase."], "values": {"mean_charges_e": {"Mg": 1.48, "Sn": -2.46}, "mean_basin_volumes_Å3": {"Mg": 8.0, "Sn": 49.4}}, "structure": {"cell": {"a": 7.881, "b": 10.293, "c": 4.64}, "sites": [["Mg", "2a", 0, 0, 0], ["Mg", "4e", 0.25, 0.25, 0], ["Mg", "4h", 0.2929, 0, 0.5], ["Sn", "2b", 0.5, 0, 0], ["Sn", "4j", 0, 0.182, 0.5]], "relaxed_in": "r²SCAN", "starting_structure": "a calculated one from the Alexandria database"}, "ground_state": {"method": "r²SCAN", "program": "our DFT code", "energy_above_hull_meV_per_atom": 125, "magnetic_order": "none"}, "run_times": {"this_property": ["Our DFT code, r²SCAN single point with Bader charges (8 atoms, 480 k-points): 21 s on 4 vCPUs (AMD EPYC)."]}}